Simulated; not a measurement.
{"formula": "PdSe2", "space_group": "Pbca", "property": "dilute substitutional solute", "of": {"solute": "Ca"}, "method": {"name": "r²SCAN+rVV10 supercell, relaxed in a fixed cell and corrected for its strain", "program": "dft", "known_error": "In pure non-magnetic metals, plain r²SCAN missed 22 measured heats of solution by 0.13 eV on average and up to 0.5, 32 changes of volume by 0.6 Å³ and up to 3.8, with transition metals' the worst, and 18 bindings with a vacancy by 0.07 eV and up to 0.2, and all three heats at saturation were 0.3 to 0.7 eV too high; no compound was checked."}, "notes": ["One atom of Ca took the place of one of Pd or Se in a supercell of 48 atoms that repeats every 11.3 Å, and the atoms were relaxed in the fixed cell. Each of two unlike sites was calculated.", "No site between the atoms was calculated. Each relaxation kept its starting symmetry, so a lower form with less would have been missed. Zero-point motion and the entropy of vibrations are left out.", "The remaining notes are on the crystal's structure and ground state.", "A real form can lie above another if it is made at high pressure or temperature. DFT can also misrank two forms, as r²SCAN puts rutile above anatase, and hcp Co above bcc."], "caution": "Some of these results are doubtful; see the notes after them.", "structure": {"cell": {"a": 5.772, "b": 5.899, "c": 7.706}, "sites": [["Pd", "4a", 0, 0, 0], ["Se", "8c", 0.1116, 0.1186, 0.4063]], "relaxed_in": "r²SCAN+rVV10", "starting_structure": "a measured one from the Crystallography Open Database"}, "values": {"replaces": "Pd", "heat_of_solution_from_its_element_eV": -3.19, "chemical_potential_of_the_replaced_atom_for_that_heat_from_its_element_eV": -0.94, "heat_of_solution_at_saturation_eV": 1.48, "change_of_volume_Å3_per_solute_atom": 9.5}, "ground_state": {"method": "r²SCAN+rVV10", "program": "dft", "energy_above_hull_meV_per_atom": 9, "magnetic_order": "none"}, "notes_on_the_results": {"notes": ["Its heat of solution on Pd is −3.19 eV, counted from fcc Ca (space group Fm-3m), so dissolving it gives off heat. That is for the growth of the host that favours the solute most, with a chemical potential, counted from the element at 0 K, of −0.94 eV for Pd, in equilibrium with elemental Se. It would be −1.43 eV on Se, in the growth that favours each. At saturation the heat on Pd is 1.48 eV, with chemical potentials, counted from the elements at 0 K, of −4.67 eV for Ca and −0.94 eV for Pd, in equilibrium with elemental Se and solid CaSe from the Materials Project. The higher that is, the less dissolves.", "Relaxing moves the nearest atoms: 4 Se by 0.36 Å outwards on average. By the cell's stress and the host's bulk modulus, each atom of Ca would swell the crystal by 9.5 Å³, or 44% of a mean atom's volume. For the fixed cell's strain, 0.02 eV has been taken off its energy there. No moment was put on the solute.", "Only the neutral solute was calculated. The host's bands only touch or overlap slightly, so the real crystal may have a gap, and a charged solute may then cost less.", "The remaining notes are on the crystal's structure and ground state.", "The crystal lies 9 meV per atom above another structure of this formula, one built by analogy with a form of PtSe₂, in space group P-3m1.", "The ground state's bands, in r²SCAN+rVV10, touch or overlap only slightly, and that functional can close a real gap."]}, "run_times": {"this_property": ["Choice of a supercell: 2 s on 16 vCPUs (Intel Xeon).", "r²SCAN+rVV10 single point, 7 runs: from 14 s (12 atoms, 500 k-points) to 2.9 min (48 atoms, 5×5×5 k-mesh) on 16 vCPUs (AMD EPYC), summing to 8.1 min.", "r²SCAN+rVV10 relaxation in a fixed cell, 4 runs (48 atoms, 16 k-points): from 46 s (6 steps) to 3.4 min (9 steps) on 16 vCPUs, summing to 6.5 min.", "Together these used 3.9 vCPU-hours.", "Its runs, timed or not, include those on the perfect crystal, but not any shared ones behind its elements' energies and its competing phases."]}}